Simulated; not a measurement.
{"material": "amorphous Si₀.₈Ta₀.₂O₁.₈N₀.₂ on 4H-SiC", "family": "amorphous insulators on GaN and silicon carbide", "design": {"channel": "4H-SiC", "host": "Si", "guest": "Ta", "share": 0.2, "nitrogen": 0.1}, "what": "one periodic stack of amorphous Si₀.₈Ta₀.₂O₁.₈N₀.₂ and 4H-SiC(0001), with two interfaces", "formula": "Ta7C120H24N9O72Si148", "method": "Quenched from the melt with the learned potential PET-MAD, and partly relaxed in r²SCAN with the channel's inner planes held. The barriers use this stack's line-up, HSE06 edges for the channel, and dielectric-dependent PBE0 edges for the vibrating glass. The channel is two mirrored halves, whose backs are capped with hydrogen and face each other across a gap.", "check_against_measurements": {"summary": "Barriers for holes were compared with 18 photoemission values from three groups, mostly of simple oxides on GaN. A change of insulator within one group's values was 0.63 eV off, against 1.03 eV for predicting no change, but among the metal oxides alone it was hardly better than predicting no change. Barriers for electrons failed the same check (1.6 eV off, no better than no change), and oxynitrides, the interface's own dipole and the other properties are unchecked.", "properties": {"barrier for holes": {"bar": "missed, with an error in a change of 0.63 eV, where 0.5 was allowed and predicting no change gives 1.03", "least_change_taken_as_resolved": "0.65 eV"}}, "failed": {"barrier for electrons": "an error in a change of 1.63 eV, against a bar of 0.50 and 1.60 for predicting no change"}}, "known_limit": "Against 12 measured cases on GaN and SiC, ten of this method's conduction edges were within about 0.8 eV, as often high as low. MgO's was about 3 eV too low, and that of an oxide of Al and Ti 1.5 eV too high. So a change in the barrier for electrons between insulators was no better than predicting none.", "caveats": ["By our own rule, a cell is partly crystallised if its cations' strongest Bragg peak is over half a perfect crystal's. Glassy ones have 0.15 to 0.4 of it, and some lie between.", "The hybrid's gaps of these glasses can miss those of real films by about 2 eV either way. Silica's is 9.9 eV against a measured 8.9 (Afanas'ev and Stesmans, 2000), and MgO's barriers on GaN are 2.3 eV for holes and 0.1 for electrons, against a measured 1.2 and 2.8 (Supardan and colleagues, 2019)."], "against_photoemission": "This very pair wasn't compared. In the check's SiO₂ on 4H-SiC, the insulator's conduction edge over the channel's valence edge is 0.13 eV above one group's measured value, and the barrier for holes is 0.88 eV above one group's measured value. Nitrogen moves the valence edge, and this design may miss by another amount.", "quench_ps": 13.8, "partly_crystallised": false, "strongest_bragg_peak_of_the_cations": 0.211, "barriers_ev": {"electrons": 2.745, "holes": 1.532}, "r2scan_gap_at_one_k_point_ev": 1.196, "largest_force_left_ev_angstrom": 0.128, "structure_from_learned_potential": {"lattice_angstrom": [[9.228, 5.328, 0.0], [-9.228, 5.328, 0.0], [0.0, 0.0, 46.546]], "sites_fractional": [["Si", 0.0059, 0.5029, 0.5922], ["Si", 0.1632, 0.8348, 0.5889], ["Si", 0.9982, 0.9975, 0.5881], ["Si", 0.164, 0.3277, 0.5869], ["Si", 0.3366, 0.6737, 0.5876], ["Si", 0.3378, 0.1652, 0.5908], ["Si", 0.5003, 0.5011, 0.5818], ["Si", 0.6659, 0.8394, 0.5884], ["Si", 0.5004, 0.0038, 0.5883], ["Si", 0.673, 0.3337, 0.5879], ["Si", 0.8357, 0.6676, 0.5869], ["Si", 0.8354, 0.1685, 0.5919], ["C", 0.1668, 0.6683, 0.5763], ["C", 0.3317, 0.0, 0.5756], ["C", 0.1697, 0.1631, 0.5755], ["C", 0.3329, 0.5014, 0.5756], ["C", 0.5012, 0.8373, 0.5738], ["C", 0.5025, 0.3342, 0.576], ["C", 0.667, 0.6693, 0.5757], ["C", 0.8342, 0.0012, 0.5755], ["C", 0.6679, 0.1676, 0.5749], ["C", 0.8382, 0.5008, 0.5763], ["C", 0.9993, 0.833, 0.5734], ["C", 0.0017, 0.3369, 0.5761], ["Si", 0.166, 0.6668, 0.5351], ["Si", 0.3324, 0.9998, 0.5349], ["Si", 0.1668, 0.1648, 0.5348], ["Si", 0.3327, 0.5004, 0.5339], ["Si", 0.5004, 0.8351, 0.5341], ["Si", 0.5, 0.3324, 0.5342], ["Si", 0.6672, 0.668, 0.5339], ["Si", 0.8333, 0.0009, 0.535], ["Si", 0.6675, 0.1666, 0.5349], ["Si", 0.8355, 0.4997, 0.535], ["Si", 0.0004, 0.8336, 0.534], ["Si", 0.9992, 0.334, 0.5354], ["C", 0.1667, 0.5, 0.5213], ["C", 0.3333, 0.8333, 0.5213], ["C", 0.1667, 1.0, 0.5213], ["C", 0.3333, 0.3333, 0.5213], ["C", 0.5, 0.6667, 0.5213], ["C", 0.5, 0.1667, 0.5213], ["C", 0.6667, 0.5, 0.5213], ["C", 0.8333, 0.8333, 0.5213], ["C", 0.6667, 1.0, 0.5213], ["C", 0.8333, 0.3333, 0.5213], ["C", 0.0, 0.6667, 0.5213], ["C", 0.0, 0.1667, 0.5213], ["Si", 0.1667, 0.5, 0.4806], ["Si", 0.3333, 0.8333, 0.4806], ["Si", 0.1667, 1.0, 0.4806], ["Si", 0.3333, 0.3333, 0.4806], ["Si", 0.5, 0.6667, 0.4806], ["Si", 0.5, 0.1667, 0.4806], ["Si", 0.6667, 0.5, 0.4806], ["Si", 0.8333, 0.8333, 0.4806], ["Si", 0.6667, 1.0, 0.4806], ["Si", 0.8333, 0.3333, 0.4806], ["Si", 0.0, 0.6667, 0.4806], ["Si", 0.0, 0.1667, 0.4806], ["C", 0.1667, 0.6667, 0.467], ["C", 0.3333, 0.0, 0.467], ["C", 0.1667, 0.1667, 0.467], ["C", 0.3333, 0.5, 0.467], ["C", 0.5, 0.8333, 0.467], ["C", 0.5, 0.3333, 0.467], ["C", 0.6667, 0.6667, 0.467], ["C", 0.8333, 0.0, 0.467], ["C", 0.6667, 0.1667, 0.467], ["C", 0.8333, 0.5, 0.467], ["C", 0.0, 0.8333, 0.467], ["C", 0.0, 0.3333, 0.467], ["Si", 0.1667, 0.6667, 0.4265], ["Si", 0.3333, 0.0, 0.4265], ["Si", 0.1667, 0.1667, 0.4265], ["Si", 0.3333, 0.5, 0.4265], ["Si", 0.5, 0.8333, 0.4265], ["Si", 0.5, 0.3333, 0.4265], ["Si", 0.6667, 0.6667, 0.4265], ["Si", 0.8333, 0.0, 0.4265], ["Si", 0.6667, 0.1667, 0.4265], ["Si", 0.8333, 0.5, 0.4265], ["Si", 0.0, 0.8333, 0.4265], ["Si", 0.0, 0.3333, 0.4265], ["C", 1.0, 0.5, 0.4131], ["C", 0.1667, 0.8333, 0.4131], ["C", 0.0, 0.0, 0.4131], ["C", 0.1667, 0.3333, 0.4131], ["C", 0.3333, 0.6667, 0.4131], ["C", 0.3333, 0.1667, 0.4131], ["C", 0.5, 0.5, 0.4131], ["C", 0.6667, 0.8333, 0.4131], ["C", 0.5, 1.0, 0.4131], ["C", 0.6667, 0.3333, 0.4131], ["C", 0.8333, 0.6667, 0.4131], ["C", 0.8333, 0.1667, 0.4131], ["Si", 1.0, 0.5, 0.3724], ["Si", 0.1667, 0.8333, 0.3724], ["Si", 0.0, 0.0, 0.3724], ["Si", 0.1667, 0.3333, 0.3724], ["Si", 0.3333, 0.6667, 0.3724], ["Si", 0.3333, 0.1667, 0.3724], ["Si", 0.5, 0.5, 0.3724], ["Si", 0.6667, 0.8333, 0.3724], ["Si", 0.5, 1.0, 0.3724], ["Si", 0.6667, 0.3333, 0.3724], ["Si", 0.8333, 0.6667, 0.3724], ["Si", 0.8333, 0.1667, 0.3724], ["C", 0.1667, 0.6667, 0.3588], ["C", 0.3333, 0.0, 0.3588], ["C", 0.1667, 0.1667, 0.3588], ["C", 0.3333, 0.5, 0.3588], ["C", 0.5, 0.8333, 0.3588], ["C", 0.5, 0.3333, 0.3588], ["C", 0.6667, 0.6667, 0.3588], ["C", 0.8333, 0.0, 0.3588], ["C", 0.6667, 0.1667, 0.3588], ["C", 0.8333, 0.5, 0.3588], ["C", 0.0, 0.8333, 0.3588], ["C", 0.0, 0.3333, 0.3588], ["H", 0.1667, 0.6667, 0.3358], ["H", 0.3333, 0.0, 0.3358], ["H", 0.1667, 0.1667, 0.3358], ["H", 0.3333, 0.5, 0.3358], ["H", 0.5, 0.8333, 0.3358], ["H", 0.5, 0.3333, 0.3358], ["H", 0.6667, 0.6667, 0.3358], ["H", 0.8333, 0.0, 0.3358], ["H", 0.6667, 0.1667, 0.3358], ["H", 0.8333, 0.5, 0.3358], ["H", 0.0, 0.8333, 0.3358], ["H", 0.0, 0.3333, 0.3358], ["Si", 0.0016, 0.5083, 0.9999], ["Si", 0.1642, 0.8354, 0.0006], ["Si", 0.9961, 0.0091, 0.9974], ["Si", 0.1602, 0.3336, 0.9976], ["Si", 0.3285, 0.6709, 0.9989], ["Si", 0.3422, 0.1701, 0.9976], ["Si", 0.5006, 0.5054, 0.0004], ["Si", 0.6641, 0.8363, 0.0024], ["Si", 0.4976, 0.0022, 0.0005], ["Si", 0.6742, 0.3421, 0.0011], ["Si", 0.8297, 0.6724, 0.0009], ["Si", 0.8288, 0.1716, 0.0031], ["C", 0.1658, 0.6703, 0.0145], ["C", 0.3314, 0.0023, 0.0134], ["C", 0.1697, 0.1704, 0.0105], ["C", 0.3289, 0.5014, 0.0112], ["C", 0.4961, 0.835, 0.0134], ["C", 0.5026, 0.3382, 0.0126], ["C", 0.6642, 0.6696, 0.0156], ["C", 0.8324, 0.0049, 0.014], ["C", 0.6629, 0.1698, 0.0145], ["C", 0.8376, 0.5094, 0.0141], ["C", 0.9984, 0.8416, 0.0118], ["C", 0.9992, 0.339, 0.0135], ["Si", 0.1665, 0.667, 0.0545], ["Si", 0.3328, 0.0005, 0.054], ["Si", 0.1675, 0.1671, 0.0528], ["Si", 0.3319, 0.4999, 0.0533], ["Si", 0.4986, 0.8332, 0.0542], ["Si", 0.5002, 0.3339, 0.0537], ["Si", 0.6662, 0.6666, 0.055], ["Si", 0.8338, 0.0006, 0.0545], ["Si", 0.6657, 0.167, 0.0547], ["Si", 0.8345, 0.5019, 0.0544], ["Si", 0.9998, 0.8355, 0.0535], ["Si", 0.0007, 0.335, 0.0542], ["C", 0.1667, 0.5, 0.0675], ["C", 0.3333, 0.8333, 0.0675], ["C", 0.1667, 1.0, 0.0675], ["C", 0.3333, 0.3333, 0.0675], ["C", 0.5, 0.6667, 0.0675], ["C", 0.5, 0.1667, 0.0675], ["C", 0.6667, 0.5, 0.0675], ["C", 0.8333, 0.8333, 0.0675], ["C", 0.6667, 1.0, 0.0675], ["C", 0.8333, 0.3333, 0.0675], ["C", 0.0, 0.6667, 0.0675], ["C", 0.0, 0.1667, 0.0675], ["Si", 0.1667, 0.5, 0.1082], ["Si", 0.3333, 0.8333, 0.1082], ["Si", 0.1667, 1.0, 0.1082], ["Si", 0.3333, 0.3333, 0.1082], ["Si", 0.5, 0.6667, 0.1082], ["Si", 0.5, 0.1667, 0.1082], ["Si", 0.6667, 0.5, 0.1082], ["Si", 0.8333, 0.8333, 0.1082], ["Si", 0.6667, 1.0, 0.1082], ["Si", 0.8333, 0.3333, 0.1082], ["Si", 0.0, 0.6667, 0.1082], ["Si", 0.0, 0.1667, 0.1082], ["C", 0.1667, 0.6667, 0.1217], ["C", 0.3333, 0.0, 0.1217], ["C", 0.1667, 0.1667, 0.1217], ["C", 0.3333, 0.5, 0.1217], ["C", 0.5, 0.8333, 0.1217], ["C", 0.5, 0.3333, 0.1217], ["C", 0.6667, 0.6667, 0.1217], ["C", 0.8333, 0.0, 0.1217], ["C", 0.6667, 0.1667, 0.1217], ["C", 0.8333, 0.5, 0.1217], ["C", 0.0, 0.8333, 0.1217], ["C", 0.0, 0.3333, 0.1217], ["Si", 0.1667, 0.6667, 0.1623], ["Si", 0.3333, 0.0, 0.1623], ["Si", 0.1667, 0.1667, 0.1623], ["Si", 0.3333, 0.5, 0.1623], ["Si", 0.5, 0.8333, 0.1623], ["Si", 0.5, 0.3333, 0.1623], ["Si", 0.6667, 0.6667, 0.1623], ["Si", 0.8333, 0.0, 0.1623], ["Si", 0.6667, 0.1667, 0.1623], ["Si", 0.8333, 0.5, 0.1623], ["Si", 0.0, 0.8333, 0.1623], ["Si", 0.0, 0.3333, 0.1623], ["C", 1.0, 0.5, 0.1757], ["C", 0.1667, 0.8333, 0.1757], ["C", 0.0, 0.0, 0.1757], ["C", 0.1667, 0.3333, 0.1757], ["C", 0.3333, 0.6667, 0.1757], ["C", 0.3333, 0.1667, 0.1757], ["C", 0.5, 0.5, 0.1757], ["C", 0.6667, 0.8333, 0.1757], ["C", 0.5, 1.0, 0.1757], ["C", 0.6667, 0.3333, 0.1757], ["C", 0.8333, 0.6667, 0.1757], ["C", 0.8333, 0.1667, 0.1757], ["Si", 1.0, 0.5, 0.2164], ["Si", 0.1667, 0.8333, 0.2164], ["Si", 0.0, 0.0, 0.2164], ["Si", 0.1667, 0.3333, 0.2164], ["Si", 0.3333, 0.6667, 0.2164], ["Si", 0.3333, 0.1667, 0.2164], ["Si", 0.5, 0.5, 0.2164], ["Si", 0.6667, 0.8333, 0.2164], ["Si", 0.5, 1.0, 0.2164], ["Si", 0.6667, 0.3333, 0.2164], ["Si", 0.8333, 0.6667, 0.2164], ["Si", 0.8333, 0.1667, 0.2164], ["C", 0.1667, 0.6667, 0.2299], ["C", 0.3333, 0.0, 0.2299], ["C", 0.1667, 0.1667, 0.2299], ["C", 0.3333, 0.5, 0.2299], ["C", 0.5, 0.8333, 0.2299], ["C", 0.5, 0.3333, 0.2299], ["C", 0.6667, 0.6667, 0.2299], ["C", 0.8333, 0.0, 0.2299], ["C", 0.6667, 0.1667, 0.2299], ["C", 0.8333, 0.5, 0.2299], ["C", 0.0, 0.8333, 0.2299], ["C", 0.0, 0.3333, 0.2299], ["H", 0.1667, 0.6667, 0.2529], ["H", 0.3333, 0.0, 0.2529], ["H", 0.1667, 0.1667, 0.2529], ["H", 0.3333, 0.5, 0.2529], ["H", 0.5, 0.8333, 0.2529], ["H", 0.5, 0.3333, 0.2529], ["H", 0.6667, 0.6667, 0.2529], ["H", 0.8333, 0.0, 0.2529], ["H", 0.6667, 0.1667, 0.2529], ["H", 0.8333, 0.5, 0.2529], ["H", 0.0, 0.8333, 0.2529], ["H", 0.0, 0.3333, 0.2529], ["Si", 0.5031, 0.4609, 0.6803], ["O", 0.9441, 0.7992, 0.6696], ["O", 0.337, 0.3252, 0.8006], ["O", 0.6715, 0.3271, 0.6235], ["Si", 0.6629, 0.6804, 0.9545], ["O", 0.7347, 0.4408, 0.7385], ["O", 0.4819, 0.7554, 0.8059], ["Si", 0.9879, 0.6115, 0.8957], ["Si", 0.5145, 0.9795, 0.7341], ["O", 0.0939, 0.4351, 0.87], ["O", 0.977, 0.0349, 0.9622], ["O", 0.1353, 0.4049, 0.719], ["O", 0.9072, 0.1949, 0.6937], ["O", 0.3557, 0.6947, 0.6224], ["O", 0.0499, 0.0796, 0.7214], ["N", 0.1587, 0.696, 0.9129], ["Ta", 0.544, 0.1885, 0.6488], ["O", 0.8897, 0.6749, 0.9085], ["O", 0.15, 0.0131, 0.7691], ["O", 0.4959, 0.0059, 0.9657], ["O", 0.9553, 0.1249, 0.8606], ["O", 0.9929, 0.972, 0.6231], ["O", 0.3777, 0.1713, 0.6253], ["N", 0.8211, 0.9477, 0.6811], ["O", 0.5366, 0.3251, 0.6759], ["O", 0.6545, 0.576, 0.8752], ["Si", 0.7673, 0.7053, 0.8958], ["O", 0.019, 0.5278, 0.9637], ["Si", 0.1409, 0.7689, 0.8456], ["O", 0.5707, 0.1455, 0.7434], ["O", 0.8465, 0.8636, 0.882], ["O", 0.8048, 0.727, 0.7185], ["O", 0.4366, 0.8938, 0.8807], ["Si", 0.9833, 0.8246, 0.636], ["Si", 0.479, 0.7205, 0.7721], ["O", 0.1149, 0.8356, 0.8172], ["Si", 0.9704, 0.3578, 0.7111], ["O", 0.5691, 0.5474, 0.8236], ["Si", 0.97, 0.1759, 0.9486], ["O", 0.3232, 0.9834, 0.9217], ["O", 0.9978, 0.6329, 0.8611], ["Si", 0.6573, 0.2212, 0.8205], ["N", 0.4962, 0.9971, 0.6254], ["Si", 0.3449, 0.7779, 0.6906], ["O", 0.1822, 0.4412, 0.8107], ["O", 0.7303, 0.2754, 0.7878], ["O", 0.1218, 0.3116, 0.9625], ["Si", 0.8477, 0.954, 0.8542], ["O", 0.6537, 0.127, 0.6725], ["O", 0.7143, 0.3556, 0.9674], ["Si", 0.51, 0.3978, 0.8056], ["Si", 0.4975, 0.843, 0.6353], ["Si", 0.0627, 0.0912, 0.7565], ["N", 0.9037, 0.2047, 0.9176], ["Si", 0.3087, 0.5094, 0.7259], ["O", 0.1317, 0.2611, 0.7646], ["Si", 0.4521, 0.0945, 0.9423], ["O", 0.8062, 0.6762, 0.9662], ["O", 0.0201, 0.5242, 0.628], ["N", 0.7796, 0.259, 0.8477], ["N", 0.8776, 0.6942, 0.7779], ["O", 0.618, 0.7157, 0.7598], ["Si", 0.2493, 0.3915, 0.7843], ["O", 0.8443, 0.6824, 0.6217], ["Si", 0.1626, 0.6778, 0.9497], ["Si", 0.7317, 0.046, 0.6882], ["O", 0.3499, 0.6615, 0.7113], ["Si", 0.2894, 0.8683, 0.8964], ["O", 0.1581, 0.8133, 0.9657], ["O", 0.5535, 0.2937, 0.8228], ["O", 0.1692, 0.31, 0.6206], ["O", 0.5211, 0.5305, 0.9655], ["O", 0.6382, 0.8337, 0.6232], ["Ta", 0.7235, 0.6106, 0.7533], ["O", 0.6609, 0.8212, 0.9676], ["N", 0.6021, 0.1906, 0.9218], ["O", 0.1291, 0.1877, 0.6705], ["O", 0.4629, 0.854, 0.7578], ["O", 0.5738, 0.4462, 0.7742], ["N", 0.3375, 0.5417, 0.762], ["O", 0.6631, 0.7012, 0.9211], ["O", 0.3839, 0.9219, 0.7094], ["Ta", 0.9105, 0.2647, 0.8742], ["O", 0.6886, 0.9323, 0.8495], ["Ta", 0.2543, 0.5298, 0.8464], ["O", 0.8335, 0.1801, 0.9675], ["Si", 0.9906, 0.0931, 0.6909], ["O", 0.1709, 0.4565, 0.6636], ["O", 0.4135, 0.4549, 0.7098], ["Si", 0.7195, 0.2959, 0.7532], ["O", 0.1969, 0.8908, 0.8713], ["O", 0.1951, 0.7075, 0.672], ["O", 0.5401, 0.0432, 0.8224], ["O", 0.3891, 0.4254, 0.654], ["O", 0.8871, 0.4366, 0.9032], ["Si", 0.7931, 0.7695, 0.6862], ["Si", 0.0826, 0.5412, 0.661], ["O", 0.6426, 0.6242, 0.6747], ["Ta", 0.7856, 0.2973, 0.9345], ["O", 0.8652, 0.3046, 0.7382], ["Si", 0.2142, 0.3407, 0.6532], ["O", 0.3784, 0.1696, 0.9629], ["O", 0.9608, 0.4634, 0.6868], ["O", 0.9135, 0.9921, 0.7733], ["O", 0.8981, 0.8973, 0.8275], ["O", 0.469, 0.674, 0.8594], ["O", 0.4868, 0.8272, 0.6696], ["N", 0.2647, 0.7154, 0.8403], ["O", 0.3035, 0.6737, 0.9637], ["Si", 0.5193, 0.5514, 0.8561], ["O", 0.8389, 0.1726, 0.6253], ["Ta", 0.9889, 0.8765, 0.7942], ["Ta", 0.4908, 0.8653, 0.8411], ["O", 0.1325, 0.8321, 0.624], ["O", 0.3522, 0.4207, 0.8595], ["O", 0.6537, 0.9847, 0.7183]]}, "structure_after_r2scan": {"lattice_angstrom": [[9.228, 5.328, 0.0], [-9.228, 5.328, 0.0], [0.0, 0.0, 46.546]], "sites_fractional": [["Si", 0.0058, 0.4984, 0.5928], ["Si", 0.1629, 0.8307, 0.589], ["Si", 0.9979, 0.9936, 0.5886], ["Si", 0.1637, 0.3234, 0.5871], ["Si", 0.3356, 0.669, 0.5877], ["Si", 0.339, 0.1612, 0.591], ["Si", 0.4999, 0.4978, 0.5822], ["Si", 0.6655, 0.835, 0.5886], ["Si", 0.4993, 0.9983, 0.5885], ["Si", 0.673, 0.3301, 0.5883], ["Si", 0.8349, 0.6638, 0.587], ["Si", 0.8348, 0.1647, 0.592], ["C", 0.1661, 0.6645, 0.5765], ["C", 0.3313, 0.9959, 0.5756], ["C", 0.1696, 0.1594, 0.5757], ["C", 0.3321, 0.4975, 0.5755], ["C", 0.5008, 0.833, 0.5738], ["C", 0.5028, 0.3316, 0.5762], ["C", 0.6667, 0.6659, 0.5755], ["C", 0.834, 0.9979, 0.5758], ["C", 0.6669, 0.164, 0.575], ["C", 0.838, 0.4974, 0.5765], ["C", 0.9991, 0.8299, 0.5735], ["C", 0.0016, 0.3333, 0.5763], ["Si", 0.1659, 0.6662, 0.5353], ["Si", 0.3321, 0.999, 0.535], ["Si", 0.1667, 0.1638, 0.535], ["Si", 0.3327, 0.4999, 0.534], ["Si", 0.5004, 0.8346, 0.5342], ["Si", 0.5, 0.3321, 0.5343], ["Si", 0.6671, 0.6674, 0.534], ["Si", 0.8332, 0.0002, 0.5353], ["Si", 0.6673, 0.1659, 0.535], ["Si", 0.8356, 0.4991, 0.5352], ["Si", 0.0004, 0.8331, 0.5341], ["Si", 0.9993, 0.3335, 0.5356], ["C", 0.1667, 0.5, 0.5213], ["C", 0.3333, 0.8333, 0.5213], ["C", 0.1667, 1.0, 0.5213], ["C", 0.3333, 0.3333, 0.5213], ["C", 0.5, 0.6667, 0.5213], ["C", 0.5, 0.1667, 0.5213], ["C", 0.6667, 0.5, 0.5213], ["C", 0.8333, 0.8333, 0.5213], ["C", 0.6667, 1.0, 0.5213], ["C", 0.8333, 0.3333, 0.5213], ["C", 0.0, 0.6667, 0.5213], ["C", 0.0, 0.1667, 0.5213], ["Si", 0.1667, 0.5, 0.4806], ["Si", 0.3333, 0.8333, 0.4806], ["Si", 0.1667, 1.0, 0.4806], ["Si", 0.3333, 0.3333, 0.4806], ["Si", 0.5, 0.6667, 0.4806], ["Si", 0.5, 0.1667, 0.4806], ["Si", 0.6667, 0.5, 0.4806], ["Si", 0.8333, 0.8333, 0.4806], ["Si", 0.6667, 1.0, 0.4806], ["Si", 0.8333, 0.3333, 0.4806], ["Si", 0.0, 0.6667, 0.4806], ["Si", 0.0, 0.1667, 0.4806], ["C", 0.1667, 0.6667, 0.467], ["C", 0.3333, 0.0, 0.467], ["C", 0.1667, 0.1667, 0.467], ["C", 0.3333, 0.5, 0.467], ["C", 0.5, 0.8333, 0.467], ["C", 0.5, 0.3333, 0.467], ["C", 0.6667, 0.6667, 0.467], ["C", 0.8333, 0.0, 0.467], ["C", 0.6667, 0.1667, 0.467], ["C", 0.8333, 0.5, 0.467], ["C", 0.0, 0.8333, 0.467], ["C", 0.0, 0.3333, 0.467], ["Si", 0.1667, 0.6667, 0.4265], ["Si", 0.3333, 0.0, 0.4265], ["Si", 0.1667, 0.1667, 0.4265], ["Si", 0.3333, 0.5, 0.4265], ["Si", 0.5, 0.8333, 0.4265], ["Si", 0.5, 0.3333, 0.4265], ["Si", 0.6667, 0.6667, 0.4265], ["Si", 0.8333, 0.0, 0.4265], ["Si", 0.6667, 0.1667, 0.4265], ["Si", 0.8333, 0.5, 0.4265], ["Si", 0.0, 0.8333, 0.4265], ["Si", 0.0, 0.3333, 0.4265], ["C", 1.0, 0.5, 0.4131], ["C", 0.1667, 0.8333, 0.4131], ["C", 0.0, 0.0, 0.4131], ["C", 0.1667, 0.3333, 0.4131], ["C", 0.3333, 0.6667, 0.4131], ["C", 0.3333, 0.1667, 0.4131], ["C", 0.5, 0.5, 0.4131], ["C", 0.6667, 0.8333, 0.4131], ["C", 0.5, 1.0, 0.4131], ["C", 0.6667, 0.3333, 0.4131], ["C", 0.8333, 0.6667, 0.4131], ["C", 0.8333, 0.1667, 0.4131], ["Si", 1.0, 0.5, 0.3724], ["Si", 0.1667, 0.8333, 0.3724], ["Si", 0.0, 0.0, 0.3724], ["Si", 0.1667, 0.3333, 0.3724], ["Si", 0.3333, 0.6667, 0.3724], ["Si", 0.3333, 0.1667, 0.3724], ["Si", 0.5, 0.5, 0.3724], ["Si", 0.6667, 0.8333, 0.3724], ["Si", 0.5, 1.0, 0.3724], ["Si", 0.6667, 0.3333, 0.3724], ["Si", 0.8333, 0.6667, 0.3724], ["Si", 0.8333, 0.1667, 0.3724], ["C", 0.1667, 0.6667, 0.3588], ["C", 0.3333, 0.0, 0.3588], ["C", 0.1667, 0.1667, 0.3588], ["C", 0.3333, 0.5, 0.3588], ["C", 0.5, 0.8333, 0.3588], ["C", 0.5, 0.3333, 0.3588], ["C", 0.6667, 0.6667, 0.3588], ["C", 0.8333, 0.0, 0.3588], ["C", 0.6667, 0.1667, 0.3588], ["C", 0.8333, 0.5, 0.3588], ["C", 0.0, 0.8333, 0.3588], ["C", 0.0, 0.3333, 0.3588], ["H", 0.1667, 0.6667, 0.3358], ["H", 0.3333, 0.0, 0.3358], ["H", 0.1667, 0.1667, 0.3358], ["H", 0.3333, 0.5, 0.3358], ["H", 0.5, 0.8333, 0.3358], ["H", 0.5, 0.3333, 0.3358], ["H", 0.6667, 0.6667, 0.3358], ["H", 0.8333, 0.0, 0.3358], ["H", 0.6667, 0.1667, 0.3358], ["H", 0.8333, 0.5, 0.3358], ["H", 0.0, 0.8333, 0.3358], ["H", 0.0, 0.3333, 0.3358], ["Si", 0.0013, 0.5047, 0.0003], ["Si", 0.1641, 0.8315, 0.0005], ["Si", 0.9962, 0.0043, 0.9981], ["Si", 0.1589, 0.3291, 0.9976], ["Si", 0.3291, 0.6681, 0.9992], ["Si", 0.3412, 0.1657, 0.9972], ["Si", 0.5012, 0.5037, 0.9997], ["Si", 0.6641, 0.8343, 0.0024], ["Si", 0.4973, 0.9991, 0.0007], ["Si", 0.6748, 0.3388, 0.0005], ["Si", 0.83, 0.6697, 0.0012], ["Si", 0.8287, 0.168, 0.0034], ["C", 0.1659, 0.6674, 0.0148], ["C", 0.331, 0.9992, 0.0134], ["C", 0.1701, 0.1674, 0.0108], ["C", 0.3289, 0.4982, 0.011], ["C", 0.4965, 0.8328, 0.0136], ["C", 0.5024, 0.3357, 0.0118], ["C", 0.6641, 0.6674, 0.0156], ["C", 0.8322, 0.0019, 0.0144], ["C", 0.6628, 0.1669, 0.0145], ["C", 0.8367, 0.5063, 0.014], ["C", 0.9989, 0.8381, 0.0122], ["C", 0.9988, 0.3358, 0.0137], ["Si", 0.1665, 0.6666, 0.0545], ["Si", 0.3325, 0.9999, 0.0538], ["Si", 0.1678, 0.1666, 0.0528], ["Si", 0.332, 0.4992, 0.0531], ["Si", 0.4986, 0.8328, 0.0541], ["Si", 0.5003, 0.3336, 0.0533], ["Si", 0.666, 0.6663, 0.0549], ["Si", 0.8335, 1.0, 0.0545], ["Si", 0.6655, 0.1665, 0.0546], ["Si", 0.8342, 0.5014, 0.0543], ["Si", 1.0, 0.8349, 0.0535], ["Si", 0.0006, 0.3346, 0.0541], ["C", 0.1667, 0.5, 0.0675], ["C", 0.3333, 0.8333, 0.0675], ["C", 0.1667, 1.0, 0.0675], ["C", 0.3333, 0.3333, 0.0675], ["C", 0.5, 0.6667, 0.0675], ["C", 0.5, 0.1667, 0.0675], ["C", 0.6667, 0.5, 0.0675], ["C", 0.8333, 0.8333, 0.0675], ["C", 0.6667, 1.0, 0.0675], ["C", 0.8333, 0.3333, 0.0675], ["C", 0.0, 0.6667, 0.0675], ["C", 0.0, 0.1667, 0.0675], ["Si", 0.1667, 0.5, 0.1082], ["Si", 0.3333, 0.8333, 0.1082], ["Si", 0.1667, 1.0, 0.1082], ["Si", 0.3333, 0.3333, 0.1082], ["Si", 0.5, 0.6667, 0.1082], ["Si", 0.5, 0.1667, 0.1082], ["Si", 0.6667, 0.5, 0.1082], ["Si", 0.8333, 0.8333, 0.1082], ["Si", 0.6667, 1.0, 0.1082], ["Si", 0.8333, 0.3333, 0.1082], ["Si", 0.0, 0.6667, 0.1082], ["Si", 0.0, 0.1667, 0.1082], ["C", 0.1667, 0.6667, 0.1217], ["C", 0.3333, 0.0, 0.1217], ["C", 0.1667, 0.1667, 0.1217], ["C", 0.3333, 0.5, 0.1217], ["C", 0.5, 0.8333, 0.1217], ["C", 0.5, 0.3333, 0.1217], ["C", 0.6667, 0.6667, 0.1217], ["C", 0.8333, 0.0, 0.1217], ["C", 0.6667, 0.1667, 0.1217], ["C", 0.8333, 0.5, 0.1217], ["C", 0.0, 0.8333, 0.1217], ["C", 0.0, 0.3333, 0.1217], ["Si", 0.1667, 0.6667, 0.1623], ["Si", 0.3333, 0.0, 0.1623], ["Si", 0.1667, 0.1667, 0.1623], ["Si", 0.3333, 0.5, 0.1623], ["Si", 0.5, 0.8333, 0.1623], ["Si", 0.5, 0.3333, 0.1623], ["Si", 0.6667, 0.6667, 0.1623], ["Si", 0.8333, 0.0, 0.1623], ["Si", 0.6667, 0.1667, 0.1623], ["Si", 0.8333, 0.5, 0.1623], ["Si", 0.0, 0.8333, 0.1623], ["Si", 0.0, 0.3333, 0.1623], ["C", 1.0, 0.5, 0.1757], ["C", 0.1667, 0.8333, 0.1757], ["C", 0.0, 0.0, 0.1757], ["C", 0.1667, 0.3333, 0.1757], ["C", 0.3333, 0.6667, 0.1757], ["C", 0.3333, 0.1667, 0.1757], ["C", 0.5, 0.5, 0.1757], ["C", 0.6667, 0.8333, 0.1757], ["C", 0.5, 1.0, 0.1757], ["C", 0.6667, 0.3333, 0.1757], ["C", 0.8333, 0.6667, 0.1757], ["C", 0.8333, 0.1667, 0.1757], ["Si", 1.0, 0.5, 0.2164], ["Si", 0.1667, 0.8333, 0.2164], ["Si", 0.0, 0.0, 0.2164], ["Si", 0.1667, 0.3333, 0.2164], ["Si", 0.3333, 0.6667, 0.2164], ["Si", 0.3333, 0.1667, 0.2164], ["Si", 0.5, 0.5, 0.2164], ["Si", 0.6667, 0.8333, 0.2164], ["Si", 0.5, 1.0, 0.2164], ["Si", 0.6667, 0.3333, 0.2164], ["Si", 0.8333, 0.6667, 0.2164], ["Si", 0.8333, 0.1667, 0.2164], ["C", 0.1667, 0.6667, 0.2299], ["C", 0.3333, 0.0, 0.2299], ["C", 0.1667, 0.1667, 0.2299], ["C", 0.3333, 0.5, 0.2299], ["C", 0.5, 0.8333, 0.2299], ["C", 0.5, 0.3333, 0.2299], ["C", 0.6667, 0.6667, 0.2299], ["C", 0.8333, 0.0, 0.2299], ["C", 0.6667, 0.1667, 0.2299], ["C", 0.8333, 0.5, 0.2299], ["C", 0.0, 0.8333, 0.2299], ["C", 0.0, 0.3333, 0.2299], ["H", 0.1667, 0.6667, 0.2529], ["H", 0.3333, 0.0, 0.2529], ["H", 0.1667, 0.1667, 0.2529], ["H", 0.3333, 0.5, 0.2529], ["H", 0.5, 0.8333, 0.2529], ["H", 0.5, 0.3333, 0.2529], ["H", 0.6667, 0.6667, 0.2529], ["H", 0.8333, 0.0, 0.2529], ["H", 0.6667, 0.1667, 0.2529], ["H", 0.8333, 0.5, 0.2529], ["H", 0.0, 0.8333, 0.2529], ["H", 0.0, 0.3333, 0.2529], ["Si", 0.503, 0.4425, 0.6802], ["O", 0.9466, 0.7859, 0.6698], ["O", 0.3465, 0.3009, 0.8011], ["O", 0.6747, 0.3219, 0.6239], ["Si", 0.6681, 0.6832, 0.9542], ["O", 0.7294, 0.4081, 0.7392], ["O", 0.4785, 0.7152, 0.8076], ["Si", 0.9877, 0.5885, 0.8964], ["Si", 0.5155, 0.9505, 0.7359], ["O", 0.092, 0.4058, 0.8694], ["O", 0.9767, 0.0247, 0.963], ["O", 0.1364, 0.3838, 0.7194], ["O", 0.9074, 0.1732, 0.6947], ["O", 0.3538, 0.6859, 0.6225], ["O", 0.0612, 0.0567, 0.7192], ["N", 0.1581, 0.6794, 0.9135], ["Ta", 0.5498, 0.1772, 0.6486], ["O", 0.8835, 0.6431, 0.9103], ["O", 0.1586, 0.9844, 0.767], ["O", 0.4942, 0.999, 0.9659], ["O", 0.9555, 0.0917, 0.8616], ["O", 0.9919, 0.9645, 0.6235], ["O", 0.3833, 0.1646, 0.6252], ["N", 0.8195, 0.9277, 0.6811], ["O", 0.537, 0.3073, 0.6762], ["O", 0.6347, 0.5356, 0.8815], ["Si", 0.7666, 0.6782, 0.8964], ["O", 0.0204, 0.5222, 0.9643], ["Si", 0.142, 0.7429, 0.8457], ["O", 0.5724, 0.1157, 0.7455], ["O", 0.8549, 0.8185, 0.877], ["O", 0.8011, 0.6997, 0.7182], ["O", 0.4375, 0.8666, 0.8814], ["Si", 0.9832, 0.8168, 0.6362], ["Si", 0.484, 0.6907, 0.7736], ["O", 0.1133, 0.809, 0.8175], ["Si", 0.9708, 0.3357, 0.7122], ["O", 0.5746, 0.5133, 0.8282], ["Si", 0.9674, 0.1628, 0.949], ["O", 0.324, 0.9662, 0.9212], ["O", 0.998, 0.6119, 0.862], ["Si", 0.6565, 0.1872, 0.8217], ["N", 0.4958, 0.9868, 0.6255], ["Si", 0.3434, 0.7555, 0.692], ["O", 0.1814, 0.4061, 0.81], ["O", 0.7323, 0.247, 0.7894], ["O", 0.1179, 0.3019, 0.9628], ["Si", 0.8498, 0.9227, 0.8526], ["O", 0.6539, 0.1091, 0.6731], ["O", 0.7185, 0.349, 0.9669], ["Si", 0.5174, 0.37, 0.8083], ["Si", 0.495, 0.8321, 0.6357], ["Si", 0.0737, 0.0644, 0.7544], ["N", 0.8957, 0.1787, 0.9179], ["Si", 0.3103, 0.4856, 0.7263], ["O", 0.1475, 0.2344, 0.7631], ["Si", 0.4476, 0.0825, 0.942], ["O", 0.8085, 0.6761, 0.9665], ["O", 0.0201, 0.5136, 0.6288], ["N", 0.7769, 0.2245, 0.849], ["N", 0.8887, 0.6682, 0.7767], ["O", 0.6261, 0.6894, 0.7622], ["Si", 0.2566, 0.3631, 0.7842], ["O", 0.8432, 0.6772, 0.6217], ["Si", 0.1627, 0.6703, 0.9503], ["Si", 0.7306, 0.026, 0.6888], ["O", 0.3554, 0.6383, 0.7112], ["Si", 0.291, 0.8482, 0.8965], ["O", 0.157, 0.8064, 0.9658], ["O", 0.5511, 0.2569, 0.8247], ["O", 0.1688, 0.3027, 0.6206], ["O", 0.525, 0.5325, 0.9648], ["O", 0.6364, 0.8252, 0.6234], ["Ta", 0.728, 0.583, 0.7538], ["O", 0.6613, 0.8203, 0.9676], ["N", 0.5973, 0.1805, 0.9216], ["O", 0.1267, 0.1699, 0.6693], ["O", 0.4699, 0.8256, 0.7595], ["O", 0.5922, 0.428, 0.7782], ["N", 0.3433, 0.5151, 0.7623], ["O", 0.6828, 0.7141, 0.9209], ["O", 0.381, 0.8941, 0.7122], ["Ta", 0.9112, 0.2327, 0.8748], ["O", 0.6875, 0.8961, 0.851], ["Ta", 0.2513, 0.4973, 0.8458], ["O", 0.8326, 0.1708, 0.9677], ["Si", 0.9908, 0.0719, 0.6903], ["O", 0.1698, 0.4403, 0.6642], ["O", 0.4137, 0.4305, 0.7098], ["Si", 0.7204, 0.2675, 0.7549], ["O", 0.2024, 0.8693, 0.8705], ["O", 0.1922, 0.6876, 0.6739], ["O", 0.542, 0.0086, 0.8229], ["O", 0.3878, 0.4084, 0.6542], ["O", 0.8922, 0.4141, 0.9034], ["Si", 0.792, 0.7489, 0.6865], ["Si", 0.0794, 0.5229, 0.6621], ["O", 0.6419, 0.6051, 0.6739], ["Ta", 0.7801, 0.2797, 0.9344], ["O", 0.8681, 0.2806, 0.7396], ["Si", 0.213, 0.3257, 0.6533], ["O", 0.3739, 0.1585, 0.9625], ["O", 0.9579, 0.4405, 0.6878], ["O", 0.9221, 0.9673, 0.7702], ["O", 0.8978, 0.8802, 0.8236], ["O", 0.4611, 0.6388, 0.8612], ["O", 0.4827, 0.8116, 0.6699], ["N", 0.2629, 0.6849, 0.8408], ["O", 0.3052, 0.67, 0.9641], ["Si", 0.5103, 0.5143, 0.8593], ["O", 0.8362, 0.1679, 0.6253], ["Ta", 0.9963, 0.8522, 0.7924], ["Ta", 0.4905, 0.833, 0.8424], ["O", 0.1325, 0.8256, 0.6241], ["O", 0.3432, 0.3841, 0.8603], ["O", 0.6521, 0.9584, 0.7185]]}, "definitions": "The barrier for holes is the channel's valence edge less the insulator's, and that for electrons is the insulator's conduction edge less the channel's. By our own rule, the glass's valence edge passes over one filled level for every 20 anions, which in oxides usually puts it 0.2 to 0.7 eV under the highest, and with nitrogen can put it further. Its conduction edge passes over up to as many empty levels that are spread over fewer than ten atoms.", "run_times": ["r²SCAN and HSE06 on the channel's crystal (8 atoms): 8 s on 16 vCPUs (Intel Xeon).", "melt, quench and vibrations of the glass with PET-MAD, 6 runs (120 atoms): 2,368 to 2,620 s each on 4 vCPUs (AMD EPYC).", "r²SCAN relaxation of the glass in the DFT code, 6 runs (120 atoms): 159 to 442 s each on 16 vCPUs (AMD EPYC, Intel Xeon).", "levels of the glass in the DFT code, once with HSE06 and twice with dielectric-dependent PBE0, 6 runs (120 atoms): 275 to 693 s each on 16 vCPUs (AMD EPYC, Intel Xeon).", "melt and quench of the insulator on the channel with PET-MAD, 10 runs (284 atoms): 1,143 to 1,599 s each on 16 vCPUs (AMD EPYC).", "r²SCAN relaxation of the stack in the DFT code, 10 runs (380 atoms): 215 to 979 s each on 16 vCPUs (Intel Xeon)."]}